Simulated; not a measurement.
{"material": "amorphous SiO₂/largely crystalline HfO₂ with an oxide layer of 50% Be and 50% Ce", "family": "dipole layers between amorphous silica and largely crystalline hafnia", "design": {"dopant": "Be", "codopant": "Ce", "share": 50}, "added_cations_1e14_per_cm2": {"Be": 3.63, "Ce": 3.63}, "method": "Learned potentials made this structure. NEP89 quenched the two films, and PET-MAD relaxed them, and then, with every mass set to 25 u, melted the middle of the stack at 5000 K, held it at 3200 K for 4.5 ps, cooled it to 1400 K in 9 ps and then to 100 K, and relaxed it. r²SCAN at 500 eV (PAW, Γ point, dipole correction) then relaxed it for up to 12 steps, towards 0.12 eV/Å. Atoms tagged 0 stayed where the potentials put them, and those tagged 2 moved as one body. The undoped stacks' and crystalline oxides' values were calculated beforehand in the DFT code, with the same PAW files. A threshold shift is the vacuum step of a blank, which is the same stack with a layer of HfO₂, less this stack's.", "check_against_measurements": "This method missed its check: for six elements, differences between mean shifts were 0.32 V off, where 0.25 was allowed and predicting no change gives 0.44. That supports a large change's direction, and not its size. The other quantities are unchecked. No measured shift was compared for Be. No measured shift was compared for Ce.", "limits": "There is no silicon channel, gate metal or fixed charge, and the layer was put at the interface by hand. The potentials have no explicit long-range electrostatics. PET-MAD's energies favour large dipoles more than r²SCAN's do, so it probably exaggerates differences between layers. The slab's free faces can set its gap. The melt's height is fixed by an assumed volume for each oxide, which the added thickness mostly repeats.", "note": "This is one small glass. Its step scatters from glass to glass by 0.6 to 1.2 V, depending on the layer, so only the mean of many is a prediction. A state's shares are as the DFT code divides it among the atoms, and another division would give other shares.", "zero_of_the_shifts": "The blank only adds HfO₂ to HfO₂, which should shift nothing, yet its vacuum step lies 0.26 ± 0.05 V from that of the stack with no layer, for an unknown cause. So the zero of these shifts is unsure by about that much, and those from the blank were mostly more negative than the measured ones.", "threshold_shift_of_all_cells_V": {"mean": -0.338, "standard_error": 0.061, "cells": 125, "mean_from_the_stack_with_no_layer": -0.088}, "r2SCAN": {"vacuum_step_hafnia_less_silica_eV": -1.011, "slab_gap_eV": 1.131, "highest_filled_state_shares": {"O": 0.95, "Si": 0.0, "Hf": 0.05, "Be": 0.0, "Ce": 0.0}, "lowest_empty_state_shares": {"O": 0.04, "Si": 0.0, "Hf": 0.0, "Be": 0.0, "Ce": 0.96}, "threshold_shift_V": -0.885, "largest_force_left_eV_per_angstrom": 0.1, "dopants": {"Be": {"effective_coordination_number": 3.53, "oxygen_bond_angstrom": 1.609, "share_of_its_oxygens_on_Si": 0.69, "share_of_its_oxygens_on_Hf": 0.54}, "Ce": {"effective_coordination_number": 4.29, "oxygen_bond_angstrom": 2.179, "share_of_its_oxygens_on_Si": 0.81, "share_of_its_oxygens_on_Hf": 0.19}}, "Si_O_Si_bridges": 38, "oxygens_on_one_Si": 20, "O_O_bonds": 0}, "structure_from_the_learned_potentials": {"cell_angstrom": [10.5, 10.5, 29.0], "elements": "O O O O Si Si O Si Si Si Si O O Si O O O O Si O O O Si O O O Si Si O Si Si Si Si O O O O Si O O O Si O Si O O O O Si O O O O O O Si Si O Si O O O O O Si O O O O Si O O Hf O O O O O O O O O O O O O O Hf O Hf O Hf O O Hf O O O O O Hf Hf O Hf O O O O O Hf O Hf Hf Hf O Hf O Hf O Hf O O O O O O Hf Hf Hf O Hf O O O Hf Hf Hf O O O O Hf Hf O Be O O O Ce O Be O Be O O O O Ce O O O Be Ce Ce", "tags": "11100110101111110100100100100100010101110111101110000011010011101010010111211112112221122211221212112121222222211222121212121112221211212112111211111111111111111111", "positions_angstrom": [[1.834, 3.328, 10.832], [9.292, 8.885, 12.261], [0.493, 7.378, 13.541], [1.158, 9.436, 7.52], [10.282, 9.322, 8.326], [7.238, 5.881, 12.433], [4.688, 10.413, 14.232], [3.871, 9.848, 6.834], [1.386, 0.477, 13.321], [7.702, 5.45, 6.785], [4.351, 10.489, 9.646], [4.412, 7.39, 11.13], [1.217, 5.885, 11.305], [9.436, 7.574, 13.205], [3.713, 10.375, 11.105], [0.634, 1.16, 14.582], [6.388, 6.367, 6.586], [0.404, 0.463, 12.02], [8.786, 3.986, 9.178], [4.925, 8.612, 6.664], [10.274, 4.518, 9.501], [4.45, 1.598, 9.155], [5.206, 7.167, 7.347], [8.435, 0.32, 10.762], [5.641, 7.363, 8.912], [8.546, 9.056, 5.746], [7.076, 7.446, 15.004], [4.771, 2.083, 7.642], [7.656, 3.997, 6.051], [1.236, 4.717, 10.21], [1.164, 9.407, 5.908], [3.706, 4.853, 8.242], [9.131, 0.048, 6.149], [4.743, 4.99, 9.54], [3.899, 6.18, 7.306], [8.21, 3.535, 10.623], [9.299, 10.493, 7.778], [7.492, 2.937, 11.949], [6.51, 9.991, 12.423], [6.569, 8.89, 15.67], [9.624, 7.906, 7.865], [9.787, 10.049, 11.257], [3.768, 9.513, 16.663], [10.438, 0.443, 15.864], [5.969, 10.178, 9.807], [0.422, 7.996, 5.5], [2.72, 1.486, 13.222], [6.68, 6.106, 10.955], [5.308, 6.436, 10.187], [3.931, 3.467, 7.41], [6.352, 2.299, 7.51], [4.395, 0.877, 6.599], [0.125, 0.099, 5.442], [2.744, 9.601, 5.649], [8.622, 7.795, 14.591], [3.976, 1.359, 14.31], [9.46, 7.758, 6.23], [0.205, 1.266, 17.262], [7.792, 2.586, 6.856], [8.871, 6.288, 6.009], [7.015, 4.29, 12.802], [8.134, 1.978, 13.069], [8.807, 6.262, 12.478], [8.246, 1.367, 5.867], [6.83, 0.3, 11.058], [8.867, 2.793, 8.067], [4.191, 4.492, 12.312], [2.251, 5.004, 8.941], [7.91, 5.144, 8.391], [3.251, 6.701, 14.874], [3.472, 9.816, 8.422], [10.478, 9.444, 9.915], [1.718, 2.531, 18.22], [5.642, 7.848, 17.727], [1.418, 9.468, 23.555], [8.212, 7.762, 17.983], [2.927, 6.828, 13.272], [8.163, 4.226, 17.964], [8.341, 5.985, 19.82], [6.66, 5.97, 23.558], [0.562, 7.457, 17.868], [3.065, 7.4, 18.024], [1.732, 7.718, 21.738], [9.476, 9.473, 23.505], [9.472, 5.977, 23.512], [3.726, 1.787, 15.834], [3.12, 9.398, 19.807], [5.513, 0.72, 23.126], [4.263, 4.228, 21.545], [8.105, 5.974, 22.036], [5.666, 9.482, 19.711], [4.441, 7.718, 19.437], [4.262, 0.72, 21.54], [6.988, 4.222, 21.742], [7.045, 5.997, 18.073], [6.987, 0.722, 21.742], [3.099, 5.881, 19.948], [4.218, 5.98, 23.503], [0.339, 5.927, 19.83], [0.492, 4.235, 17.877], [5.517, 4.222, 23.13], [4.336, 0.661, 19.451], [6.987, 7.722, 21.744], [4.439, 4.199, 19.391], [1.736, 0.72, 21.738], [9.515, 0.722, 21.552], [9.474, 2.472, 23.507], [6.661, 9.472, 23.558], [1.733, 4.224, 21.732], [2.85, 9.47, 22.022], [4.22, 9.473, 23.495], [9.644, 0.71, 19.354], [1.959, 9.051, 17.62], [0.27, 0.72, 23.133], [9.514, 4.224, 21.553], [5.512, 7.721, 23.13], [1.995, 9.505, 13.635], [0.271, 4.221, 23.134], [5.506, 0.637, 17.694], [0.268, 7.719, 23.136], [0.712, 9.495, 15.969], [1.417, 5.967, 23.556], [8.388, 9.471, 19.883], [1.417, 2.474, 23.549], [6.906, 6.123, 15.952], [2.986, 4.162, 17.982], [6.989, 2.47, 18.072], [2.853, 5.972, 22.025], [8.103, 9.472, 22.034], [4.22, 2.473, 23.494], [9.613, 4.219, 19.42], [6.661, 2.472, 23.554], [2.03, 7.418, 15.644], [6.795, 2.433, 15.944], [8.105, 2.472, 22.032], [9.731, 7.743, 19.373], [2.852, 2.473, 22.02], [8.324, 2.49, 19.843], [0.355, 2.38, 19.652], [9.515, 7.719, 21.552], [5.613, 5.948, 19.516], [1.713, 5.853, 18.382], [6.986, 9.444, 18.219], [4.262, 7.72, 21.542], [4.947, 8.531, 16.256], [6.483, 6.884, 13.504], [8.091, 0.693, 18.012], [3.675, 5.203, 15.333], [4.285, 8.754, 12.745], [2.822, 0.773, 18.01], [4.012, 0.551, 16.846], [4.548, 7.671, 14.988], [1.268, 8.437, 14.702], [3.07, 2.468, 19.892], [5.576, 2.456, 19.528], [6.355, 1.919, 11.242], [8.887, 0.239, 15.456], [3.836, 2.917, 11.46], [0.361, 9.616, 19.074], [5.102, 2.379, 13.724], [5.67, 4.219, 17.608], [1.541, 6.591, 12.587], [7.098, 0.655, 14.464], [5.44, 4.037, 15.343]]}, "structure_after_r2SCAN": {"cell_angstrom": [10.5, 10.5, 29.0], "elements": "O O O O Si Si O Si Si Si Si O O Si O O O O Si O O O Si O O O Si Si O Si Si Si Si O O O O Si O O O Si O Si O O O O Si O O O O O O Si Si O Si O O O O O Si O O O O Si O O Hf O O O O O O O O O O O O O O Hf O Hf O Hf O O Hf O O O O O Hf Hf O Hf O O O O O Hf O Hf Hf Hf O Hf O Hf O Hf O O O O O O Hf Hf Hf O Hf O O O Hf Hf Hf O O O O Hf Hf O Be O O O Ce O Be O Be O O O O Ce O O O Be Ce Ce", "tags": "11100110101111110100100100100100010101110111101110000011010011101010010111211112112221122211221212112121222222211222121212121112221211212112111211111111111111111111", "positions_angstrom": [[1.824, 3.383, 10.878], [9.161, 8.786, 12.208], [0.386, 7.313, 13.453], [1.158, 9.436, 7.52], [10.282, 9.322, 8.326], [7.192, 5.765, 12.379], [4.593, 10.286, 14.147], [3.871, 9.848, 6.834], [1.29, 0.361, 13.26], [7.702, 5.45, 6.785], [4.34, 10.486, 9.628], [4.376, 7.3, 11.079], [1.102, 5.94, 11.191], [9.329, 7.473, 13.145], [3.71, 10.315, 11.085], [0.538, 0.997, 14.545], [6.388, 6.367, 6.586], [0.29, 0.38, 11.99], [8.786, 3.986, 9.178], [4.925, 8.612, 6.664], [10.277, 4.479, 9.462], [4.45, 1.598, 9.155], [5.206, 7.167, 7.347], [8.38, 0.241, 10.707], [5.641, 7.363, 8.912], [8.546, 9.056, 5.746], [6.988, 7.262, 14.938], [4.771, 2.083, 7.642], [7.656, 3.997, 6.051], [1.212, 4.724, 10.177], [1.164, 9.407, 5.908], [3.706, 4.853, 8.242], [9.131, 0.048, 6.149], [4.76, 4.952, 9.506], [3.899, 6.18, 7.306], [8.207, 3.489, 10.616], [9.299, 10.493, 7.778], [7.48, 2.846, 11.914], [6.429, 9.912, 12.352], [6.43, 8.663, 15.637], [9.624, 7.906, 7.865], [9.702, 9.95, 11.222], [3.572, 9.186, 16.55], [10.278, 0.19, 15.73], [5.944, 10.146, 9.743], [0.422, 7.996, 5.5], [2.601, 1.365, 13.12], [6.673, 6.01, 10.898], [5.312, 6.384, 10.146], [3.931, 3.467, 7.41], [6.352, 2.299, 7.51], [4.395, 0.877, 6.599], [0.125, 0.099, 5.442], [2.744, 9.601, 5.649], [8.53, 7.629, 14.548], [3.828, 1.211, 14.224], [9.46, 7.758, 6.23], [-0.085, 0.963, 17.151], [7.792, 2.586, 6.856], [8.871, 6.288, 6.009], [6.986, 4.182, 12.784], [8.076, 1.863, 13.034], [8.759, 6.138, 12.419], [8.246, 1.367, 5.867], [6.785, 0.241, 11.007], [8.867, 2.793, 8.067], [4.33, 4.485, 12.271], [2.251, 5.004, 8.941], [7.91, 5.144, 8.391], [3.109, 6.505, 14.721], [3.472, 9.816, 8.422], [10.461, 9.376, 9.917], [1.44, 2.197, 18.07], [5.399, 7.464, 17.557], [1.092, 9.094, 23.356], [7.967, 7.423, 17.802], [2.803, 6.714, 13.129], [7.873, 3.888, 17.782], [8.037, 5.634, 19.639], [6.335, 5.596, 23.359], [0.319, 7.14, 17.682], [2.823, 7.021, 17.846], [1.407, 7.344, 21.539], [9.15, 9.099, 23.306], [9.146, 5.603, 23.313], [3.473, 1.515, 15.736], [2.806, 9.028, 19.58], [5.187, 0.346, 22.927], [3.937, 3.854, 21.346], [7.779, 5.6, 21.837], [5.359, 9.145, 19.488], [4.171, 7.362, 19.26], [3.937, 0.346, 21.341], [6.662, 3.848, 21.543], [6.787, 5.673, 17.952], [6.662, 0.348, 21.543], [2.786, 5.511, 19.756], [3.893, 5.606, 23.304], [0.03, 5.583, 19.621], [0.203, 3.879, 17.7], [5.191, 3.848, 22.93], [4.05, 0.319, 19.26], [6.661, 7.348, 21.545], [4.132, 3.869, 19.203], [1.41, 0.346, 21.539], [9.189, 0.348, 21.353], [9.149, 2.098, 23.308], [6.336, 9.098, 23.359], [1.407, 3.85, 21.533], [2.525, 9.096, 21.823], [3.894, 9.099, 23.296], [9.353, 0.372, 19.17], [1.75, 8.714, 17.51], [-0.056, 0.346, 22.934], [9.188, 3.85, 21.354], [5.186, 7.347, 22.931], [1.918, 9.387, 13.547], [-0.055, 3.847, 22.934], [5.245, 0.361, 17.508], [-0.058, 7.345, 22.937], [0.556, 9.257, 15.826], [1.091, 5.593, 23.357], [8.084, 9.133, 19.679], [1.092, 2.1, 23.35], [6.781, 5.875, 15.79], [2.704, 3.816, 17.784], [6.698, 2.127, 17.908], [2.527, 5.598, 21.826], [7.777, 9.098, 21.835], [3.894, 2.099, 23.295], [9.328, 3.863, 19.23], [6.336, 2.098, 23.354], [1.893, 7.209, 15.496], [6.604, 2.211, 15.766], [7.779, 2.098, 21.833], [9.469, 7.417, 19.185], [2.526, 2.099, 21.821], [8.008, 2.122, 19.632], [0.054, 2.046, 19.496], [9.189, 7.345, 21.353], [5.322, 5.594, 19.362], [1.421, 5.505, 18.188], [6.727, 9.11, 18.02], [3.936, 7.346, 21.343], [4.75, 8.224, 16.167], [6.419, 6.776, 13.416], [7.813, 0.356, 17.778], [3.512, 4.989, 15.141], [4.16, 8.642, 12.672], [2.535, 0.431, 17.829], [3.759, 0.238, 16.683], [4.427, 7.442, 14.845], [1.16, 8.285, 14.6], [2.77, 2.116, 19.703], [5.269, 2.14, 19.334], [6.328, 1.856, 11.207], [8.764, -0.036, 15.233], [3.806, 2.916, 11.468], [0.069, 9.275, 18.914], [4.922, 2.269, 13.65], [5.391, 3.945, 17.386], [1.41, 6.575, 12.484], [6.96, 0.496, 14.373], [5.37, 3.959, 15.154]]}, "run_times": ["melt and quench of 2 cells with the learned potential PET-MAD, 64 runs (164 atoms): 2,115 to 5,025 s each on 4 vCPUs (AMD EPYC, Intel Xeon).", "r²SCAN relaxation, 128 runs (164 atoms): 393 to 2,494 s each on 16 vCPUs (AMD EPYC, Intel Xeon).", "HSE06 single point, 4 runs (164 atoms): 397 to 763 s each on 16 vCPUs (AMD EPYC)."]}